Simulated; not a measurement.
{"property": "core-level binding energies and their shifts (XPS)", "molecule": "Nb(NtBu)(NEt2)3", "molecule_name": "(tert-butylimido)tris(diethylamido)niobium", "structure_from": "One conformer of a single free molecule, which r²SCAN+rVV10 in our DFT code relaxed from the learned potential OrbMol's. Some such vapours are largely dimers, and some of these compounds may never have been made.", "series": ["Core levels of compounds of Nb, as free molecules, changing the ligands"], "definition": "A binding energy is the energy that takes one electron out of that atom's core shell, with the other electrons relaxed and the nuclei held, as in the main line of an X-ray photoelectron spectrum (XPS). It counts from the vacuum level. A shift is this line less the other, so that a positive one is a higher binding energy. Its initial-state part is the change in the depth of the shell's Kohn–Sham level without a hole, and its final-state part is the rest, which is negative where the hole is better screened. Satellites, multiplets and vibrations are left out.", "method": "Plane-wave PAW DFT in VASP 6.6.1, in r²SCAN, HSE06, RPBE and PBEsol, all on that one structure, with a cutoff of 450 eV, real-space projectors, Gaussian smearing of 0.05 eV and a cube 20 Å wide, with the Coulomb kernel cut off. The PAW files are Nb_sv, C, N_GW and H. Each energy is the difference of two self-consistent total energies, with and without the hole (ΔSCF). The hole is spherical and has no spin, and the rest of the core is frozen. The runs have no spin. The electron leaves the molecule. With a hole the bands' fillings are held, with few or no empty bands, so VASP's warnings of too few bands and of their order are expected. The energy is minimised until a step gains under 3 meV, or for at most 40 steps (twice, if those still gain over 30), in PBEsol from the ground state's orbitals, and then in each other functional from the last one's. That aims at the state which grows out of the ground state, though where the hole pulls an empty level down, electrons can drift into it. Charges are Bader's, from critic2, and count the hole's own. They're only a rough guide to a shift, since a hole makes its atom's basin swell, and the border between two atoms of one element moves easily.", "scale": "The calculation gives only differences, so each functional is made to match one measured line of each element, which no shift depends on: Nb 3d5/2 at 202.3 eV from the Fermi level in niobium (as given by the X-Ray Data Booklet), with HSE06 made to match r²SCAN on NbCl5 gas instead; C 1s at 290.84 eV in CH4 gas (as given by Wang and Chong, 2025); N 1s at 405.52 eV in NH3 gas (as given by Jana and Herbert, 2023). ", "known_errors": "Our lab check was on free molecules. r²SCAN missed 90 measured shifts between two gases or two atoms of one by 0.14 eV on average, or 7% of their mean size (HSE06 by 0.16 eV, RPBE by 0.21 eV and PBEsol by 0.17 eV), and by 0.8 at most, and had the right sign in 86 of the 86 of 0.2 eV or more. That met our own marks. It didn't cover all of this molecule's elements. A transition metal's own line in a compound is less sure: r²SCAN missed 6 measured shifts of Ti, Cr, Fe and Co between gases by 0.45 eV on average, or 18% (HSE06 by 0.30 eV). The scale of Nb is set in a metallic crystal, and carries over to other materials less well. On such scales r²SCAN's binding energies of gases were off from measurements by -0.1 to +0.1 eV for Sn, -1.2 to -0.3 eV for Ti, -1.1 to -0.3 eV for Cr, +0.3 to +0.4 eV for Fe and +0.2 to +0.9 eV for Co (at most 0.3%), and no other element was tested. A distance between such a line and another element's has that error too, and shifts between like compounds should be surer. On the molecules by which we chose the PAW files, r²SCAN's shifts differed on average from those of all-electron PySCF, whose whole core relaxes, by 0.12 eV for Nb (5%; 2 molecules; 0.08 eV in the final-state part alone), 0.05 eV for C (1%; 10 molecules; 0.03 eV in the final-state part alone) and 0.04 eV for N (1%; 8 molecules; 0.02 eV in the final-state part alone). A line also depends on its structure: bonds 0.02 Å shorter moved one molecule's Hf 4f by 0.22 eV.", "lines": [{"line": "Nb 3d5/2", "atom": "Nb1", "which_is": "Nb bonded to 4 N", "atoms_like_it_with_itself": 1, "bond_lengths_ang": {"N": [1.77, 1.99, 2.01, 2.02]}, "binding_energy_eV": {"r²SCAN": 209.71, "HSE06": 209.61, "RPBE": 209.39, "PBEsol": 209.37}, "shifts": [{"from": "free NbCl5's Nb bonded to 5 Cl", "eV": {"r²SCAN": -5.0, "HSE06": -5.1, "RPBE": -4.78, "PBEsol": -4.77}, "initial-state_part_in_r²SCAN_eV": -4.73, "final-state_part_in_r²SCAN_eV": -0.27}], "in_r²SCAN": {"bader_charge_without_and_with_the_hole_e": [2.32, 2.09]}}, {"line": "C 1s", "atom": "C2", "which_is": "C bonded to 3 H and C", "atoms_like_it_with_itself": 3, "bond_lengths_ang": {"H": [1.09, 1.09, 1.09], "C": [1.53]}, "binding_energy_eV": {"r²SCAN": 289.74, "HSE06": 289.77, "RPBE": 289.71, "PBEsol": 289.79}, "shifts": [{"from": "free CH4's C bonded to 4 H", "eV": {"r²SCAN": -1.1, "HSE06": -1.07, "RPBE": -1.13, "PBEsol": -1.05}, "initial-state_part_in_r²SCAN_eV": 0.02, "final-state_part_in_r²SCAN_eV": -1.12}], "in_r²SCAN": {"bader_charge_without_and_with_the_hole_e": [0.03, -1.09]}}, {"line": "C 1s", "atom": "C3", "which_is": "C bonded to N and 3 C", "atoms_like_it_with_itself": 1, "bond_lengths_ang": {"N": [1.44], "C": [1.53, 1.53, 1.53]}, "binding_energy_eV": {"r²SCAN": 290.82, "HSE06": 290.91, "RPBE": 290.75, "PBEsol": 290.94}, "shifts": [{"from": "free CH4's C bonded to 4 H", "eV": {"r²SCAN": -0.02, "HSE06": 0.07, "RPBE": -0.09, "PBEsol": 0.1}, "initial-state_part_in_r²SCAN_eV": 1.54, "final-state_part_in_r²SCAN_eV": -1.56}], "in_r²SCAN": {"bader_charge_without_and_with_the_hole_e": [0.51, -0.64]}}, {"line": "N 1s", "atom": "N4", "which_is": "N bonded to C and Nb", "atoms_like_it_with_itself": 1, "bond_lengths_ang": {"C": [1.44], "Nb": [1.77]}, "binding_energy_eV": {"r²SCAN": 401.62, "HSE06": 401.72, "RPBE": 401.54, "PBEsol": 401.84}, "shifts": [{"from": "free NH3's N bonded to 3 H", "eV": {"r²SCAN": -3.9, "HSE06": -3.8, "RPBE": -3.98, "PBEsol": -3.68}, "initial-state_part_in_r²SCAN_eV": -0.81, "final-state_part_in_r²SCAN_eV": -3.09}], "in_r²SCAN": {"bader_charge_without_and_with_the_hole_e": [-1.27, -1.14]}}, {"line": "C 1s", "atom": "C5", "which_is": "C bonded to 3 H and C", "atoms_like_it_with_itself": 6, "bond_lengths_ang": {"H": [1.09, 1.09, 1.09], "C": [1.53]}, "binding_energy_eV": {"r²SCAN": 289.95, "HSE06": 289.97, "RPBE": 289.89, "PBEsol": 289.95}, "shifts": [{"from": "free CH4's C bonded to 4 H", "eV": {"r²SCAN": -0.9, "HSE06": -0.87, "RPBE": -0.95, "PBEsol": -0.88}, "initial-state_part_in_r²SCAN_eV": 0.11, "final-state_part_in_r²SCAN_eV": -1.01}], "in_r²SCAN": {"bader_charge_without_and_with_the_hole_e": [0.08, -1.09], "range_of_the_like_atoms'_initial-state_shifts_from_this_one_eV": [-0.07, 0.15]}}, {"line": "C 1s", "atom": "C6", "which_is": "C bonded to 2 H, N and C", "atoms_like_it_with_itself": 6, "bond_lengths_ang": {"H": [1.09, 1.1], "N": [1.46], "C": [1.53]}, "binding_energy_eV": {"r²SCAN": 290.74, "HSE06": 290.78, "RPBE": 290.65, "PBEsol": 290.76}, "shifts": [{"from": "free CH4's C bonded to 4 H", "eV": {"r²SCAN": -0.1, "HSE06": -0.06, "RPBE": -0.19, "PBEsol": -0.08}, "initial-state_part_in_r²SCAN_eV": 1.12, "final-state_part_in_r²SCAN_eV": -1.22}], "in_r²SCAN": {"bader_charge_without_and_with_the_hole_e": [0.45, -0.71], "range_of_the_like_atoms'_initial-state_shifts_from_this_one_eV": [-0.12, 0.36]}}, {"line": "N 1s", "atom": "N7", "which_is": "N bonded to 2 C and Nb", "atoms_like_it_with_itself": 3, "bond_lengths_ang": {"C": [1.46, 1.46], "Nb": [2.01]}, "binding_energy_eV": {"r²SCAN": 402.59, "HSE06": 402.65, "RPBE": 402.52, "PBEsol": 402.78}, "shifts": [{"from": "free NH3's N bonded to 3 H", "eV": {"r²SCAN": -2.93, "HSE06": -2.87, "RPBE": -3.0, "PBEsol": -2.74}, "initial-state_part_in_r²SCAN_eV": -0.28, "final-state_part_in_r²SCAN_eV": -2.65}], "in_r²SCAN": {"bader_charge_without_and_with_the_hole_e": [-1.26, -1.19], "range_of_the_like_atoms'_initial-state_shifts_from_this_one_eV": [-0.03, 0.24]}}], "agreement_of_the_functionals": {"shifts_whose_sign_they_agree_on": 5, "shifts_whose_sign_they_disagree_on": 0, "other_shifts_within_0.1_eV_of_zero_in_one_or_more": 2, "their_mean_span": "0.19 eV, or 10% of the shifts' mean size"}, "structure": {"about": "In Å. The atoms with lines are numbered.", "atoms": ["Nb1 0.00 0.00 0.00", "C2 -1.05 -2.94 -2.49", "C3 -1.43 -1.46 -2.47", "N4 -0.71 -0.81 -1.41", "C5 -1.48 3.13 1.72", "C6 2.75 -1.18 -0.94", "N7 -0.45 1.94 -0.22", "C -1.03 -0.81 -3.81", "C -2.93 -1.30 -2.25", "H -1.28 0.25 -3.80", "H 0.05 -0.90 -3.96", "H -1.54 -1.29 -4.64", "H -3.20 -0.24 -2.21", "H -3.23 -1.76 -1.31", "H -3.50 -1.77 -3.06", "H 0.02 -3.06 -2.64", "H -1.58 -3.46 -3.30", "H -1.32 -3.41 -1.54", "C -2.51 -2.47 1.65", "C -2.22 -0.98 1.82", "N -0.80 -0.64 1.74", "C -0.04 -0.95 2.94", "C -0.20 0.09 4.05", "H -2.03 -3.06 2.44", "H -2.13 -2.81 0.69", "H -3.58 -2.66 1.70", "H -2.64 -0.62 2.77", "H -2.75 -0.42 1.04", "H 1.02 -1.02 2.67", "H -0.31 -1.94 3.33", "H -1.25 0.19 4.34", "H 0.14 1.07 3.71", "H 0.37 -0.19 4.93", "C 0.15 3.15 -2.30", "C -0.96 2.62 -1.40", "C -0.22 2.84 0.91", "H 0.80 3.84 -1.76", "H 0.77 2.32 -2.65", "H -0.25 3.67 -3.17", "H -1.62 3.45 -1.11", "H -1.58 1.92 -1.97", "H 0.53 2.39 1.59", "H 0.24 3.77 0.57", "H -1.88 2.20 2.12", "H -2.25 3.59 1.09", "H -1.27 3.81 2.55", "C 3.38 1.73 0.19", "C 2.74 0.50 0.84", "N 1.97 -0.32 -0.07", "C 3.13 -2.50 -0.27", "H 2.60 2.36 -0.24", "H 4.06 1.44 -0.61", "H 3.94 2.31 0.92", "H 3.51 -0.11 1.34", "H 2.09 0.84 1.66", "H 2.17 -1.39 -1.84", "H 3.66 -0.66 -1.27", "H 3.70 -2.33 0.65", "H 2.23 -3.06 -0.01", "H 3.74 -3.12 -0.94"]}, "run_times": ["the ground state of a molecule in VASP, in PBEsol and then RPBE and then r²SCAN and then HSE06 (60 atoms): 919 s on 16 vCPUs (AMD EPYC).", "a core hole of a molecule in VASP, in PBEsol and then RPBE and then r²SCAN and then HSE06, 7 runs (60 atoms): 491 to 1,228 s each on 16 vCPUs (AMD EPYC, Intel Xeon)."]}